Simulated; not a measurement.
{"formula": "WMoTe2Se2", "space_group": "P-6m2", "property": "point defect", "of": {"defect": "N on Te's site"}, "method": {"name": "r²SCAN+rVV10 supercell at one k-point, searched from several starting structures in PBEsol, corrected for its size, and set against HSE06's band edges", "program": "VASP 6.6.1, with our DFT code for the band edges and the permittivity, and pydefect 0.10.1 for the correction", "known_error": "Twenty-four acceptors' levels were 0.26 eV from measured ones on average, and mostly too deep; formation energies were 0.5 eV off for Schottky and Frenkel pairs, nearly all in halides, and a like calculation of neutral oxygen vacancies was 0.8 eV off."}, "notes": ["Charges from +1 to −1 were calculated, in a supercell of 54 atoms whose images lie 10.2 Å apart. There, at one mean-value k-point, away from Γ, VASP relaxed eight defect structures with PBEsol, and then, with r²SCAN+rVV10, the best at each charge that the defect held. A relaxation stops, often at its first step in the second functional, once it is predicted to gain under 4 meV more in the first or 8 meV in the second, and that gain is counted. One that runs out of steps may have up to 50 meV left. The size correction (after Kumagai and Oba) uses a static permittivity of 7.5 to 18.2 by axis.", "N₂ is taken as no richer than at 1000 K and 1 bar, and all else is at 0 K.", "Only the nearest neighbours are listed, so longer bonds may be left out.", "The remaining notes are on the crystal's structure and ground state.", "Without spin–orbit coupling, a narrow gap in r²SCAN+rVV10 of a compound of Sb, Te, Hg or Tl can be too wide as well as too narrow.", "With spin–orbit coupling a gap in r²SCAN+rVV10 is usually too narrow, so it needn't be nearer the real one than the gap without."], "caution": "Some of these results are doubtful; see the notes after them.", "structure": {"cell": {"a": 3.412, "c": 13.708}, "sites": [["W", "1a", 0, 0, 0], ["Mo", "1d", "1/3", "2/3", 0.5], ["Te", "2g", 0, 0, 0.3655], ["Se", "2h", "1/3", "2/3", 0.1187]], "relaxed_in": "r²SCAN+rVV10", "starting_structure": "a calculated one from the Alexandria database"}, "values": {"host_band_gap_eV": 1.06, "stable_charges": [0, -1], "transition_levels": [{"charges": "0/-1", "above_valence_band_eV": 0.53, "below_conduction_band_eV": 0.53}], "formation_energy_with_fermi_level_at_valence_band_top_eV": {"0": 1.28, "-1": 1.81}, "formation_energy_with_fermi_level_in_mid_gap_eV": 1.28, "growth_for_these_energies": {"favours_the_defect": "most", "chemical_potentials_from_elements_at_0_K_eV": {"N": -1.03, "Te": -0.22}, "in_equilibrium_with": ["the phases into which the crystal would decompose, in its place", "N₂ gas at 1000 K and 1 bar", "solid MoTe₂ from the Materials Project", "solid WSe₂ from the Materials Project", "solid WN from OQMD", "solid W₂MoSe₆ from our own calculations"]}, "unpaired_electrons": {"0": 1, "-1": 0}}, "ground_state": {"method": "r²SCAN+rVV10", "program": "our DFT code", "energy_above_hull_meV_per_atom": 35, "magnetic_order": "none"}, "notes_on_the_results": {"notes": ["Aligned by the mean electrostatic potential, HSE06's valence-band top lies 0.18 eV below r²SCAN+rVV10's, and its conduction-band bottom 0.11 eV above r²SCAN+rVV10's, whose gap is 0.76 eV with the supercell's settings. These values leave out spin–orbit coupling, which narrows the ground state's gap by 0.13 eV. Unless it is said below, a deep level stays put while those edges move, so its depth changes by that edge's shift.", "At a charge of 0 the hole has a wide orbital made of the band's own states, so that hole's energy is counted from the valence-band top, and moves with it from r²SCAN to HSE06.", "At a charge of −1, it has 3 Mo at 1.98 Å, where Te had 3 Mo at 2.70 Å, and lies 1.0 Å off the site. At a charge of 0, with one unpaired electron and 68% of the atoms' spin on two Mo and one N, it has 3 Mo at 1.98 Å, where Te had 3 Mo at 2.70 Å, and lies 1.0 Å off the site.", "These energies put the crystal 35 meV per atom above its competing phases of other formulas, so it is taken as level with them, which narrows the chemical potentials' range or fixes them.", "The following capture's numbers are only for information, and aren't settled, since a carrier has a wide orbital, which so small a cell confines. At a charge of −1 the defect can capture a hole from the valence-band top, which frees 0.53 eV. The atoms then move, by 0.6 amu^½ Å in mass-weighted distance, and give 0.03 eV to phonons, so the emission peaks at 0.50 eV. They relax too little within the cell for the phonons' energy to be told from noise, but by a classical estimate the band is 0.10 eV wide at half its height at 300 K. As it came, that energy is 34 meV, for a Huang–Rhys factor of 1.0, which is only for information. The two states' parabolas cross 1.9 eV up, which is the classical barrier to capture without light. Any error in HSE06's gap passes into these energies."]}, "run_times": {"this_property": ["Our DFT code, r²SCAN single point, 2 runs (6 atoms): 8 s (98 k-points) and 11 s (363 k-points) on 4 vCPUs (AMD EPYC).", "Our DFT code, r²SCAN single point with band energies, 2 runs (6 atoms, 243 k-points): 10 s (bands at 18 k-points) and 21 s (bands at 98 k-points) on 4 vCPUs (AMD EPYC).", "Our DFT code, HSE06 single point with band energies (6 atoms, 128 k-points, bands at 3 k-points): 1.7 min on 16 vCPUs (Intel Xeon).", "Our DFT code, HSE06 single point (6 atoms, 128 k-points): 29 s on 16 vCPUs (AMD EPYC).", "Our DFT code, r²SCAN single point with band energies (6 atoms, 243 k-points, bands at 4 k-points): 10 s on 4 vCPUs (Intel Xeon).", "Our DFT code, r²SCAN DFPT Γ-point phonons, permittivity and Born charges with their ground state (6 atoms, 363 k-points, further k-points of its own for the field's response): 38 s on 16 vCPUs (AMD EPYC).", "pydefect, finite-size charge corrections, 8 runs: 2 s each on 4 vCPUs (AMD EPYC), summing to 16 s.", "Its runs, timed or not, include those on the perfect crystal, and any on an element, but not those behind its hull of competing phases."]}}